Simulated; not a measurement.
{"formula": "TbPd2Si2", "space_group": "I4/mmm", "property": "surface energy and work function", "of": {"face": "(1 0 3)", "termination": "Pd, with Si at 0.26 Å beneath it as cut"}, "method": {"name": "r²SCAN on a slab", "program": "our DFT code", "known_error": "In our r²SCAN tests, work functions were 0.2 eV too low on average and up to 0.7 (37 faces of 16 crystals), and five elements' mean surface energies within 21% of measurement; compounds' are untested."}, "notes": ["The surface stress is rough: in our test on one face of a metal, it went from 0.8 to 1.9 N/m with the mesh and the thickness.", "The slab is bare and stoichiometric. A learned potential (PET-OMat) chose its cut and starting positions, from which r²SCAN relaxed it. A reconstruction may have been missed, and no other thickness was tried.", "The remaining notes are on the crystal's structure and ground state.", "Tb is calculated as trivalent, with its 4f electrons held in the core, so their moment and levels are left out. Its PAW file is pslibrary's, regenerated with an added f projector that was set by agreement with VASP."], "structure": {"cell": {"a": 4.141, "c": 9.904}, "sites": [["Tb", "2a", 0, 0, 0], ["Pd", "4d", 0, 0.5, 0.25], ["Si", "4e", 0, 0, 0.3827]], "relaxed_in": "r²SCAN", "starting_structure": "a measured one from the Crystallography Open Database", "slab": {"atoms": 30, "thickness_A": 15.5, "surface_cell": {"a": 4.14, "b": 8.21, "gamma": 104.6}}}, "values": {"surface_energy_J_per_m2": 1.39, "work_function_eV": 4.13, "tensile_surface_stress_averaged_over_directions_N_per_m": 1.1, "outer_atoms_move_out_from_slab_middle_A": {"Pd": -0.27}}, "ground_state": {"method": "r²SCAN", "program": "our DFT code", "energy_above_hull_meV_per_atom": 0, "magnetic_order_without_4f_moments": "none"}, "notes_on_the_results": {"notes": ["The cut breaks 18.2 Tb–Pd (3.23 Å), 12.2 Tb–Si (3.15 Å), 6.1 Pd–Pd (2.93 Å), 6.1 Pd–Si (2.45 Å) and 3.0 Si–Si (2.32 Å) bonds per nm², for the two new faces together."]}, "run_times": {"this_property": ["The learned potential PET-OMat, first guess at the structure, which DFT may not use (5 atoms): 8 s on 4 vCPUs (Intel Xeon).", "The learned potential PET-OMat, screening and relaxations of candidate slabs, 4 runs (at most 112 atoms): from 30 s (1 face) to 2.4 min (12 faces) on 16 vCPUs (AMD EPYC), summing to 4.4 min.", "Our DFT code, r²SCAN relaxation in a fixed cell, 6 runs (cell with vacuum): from 17 s (15 atoms, 81 k-points, 5 steps) to 56 s (30 atoms, 45 k-points, 6 steps) on 16 vCPUs (AMD EPYC), summing to 4.5 min.", "Our DFT code, r²SCAN single point, 8 runs: from 20 s (10 atoms, 1,400 k-points) to 91 s (30 atoms, 98 k-points, cell with vacuum) on 16 vCPUs (AMD EPYC), summing to 7.1 min.", "Our DFT code, r²SCAN single point, 4 runs: from 16 s (5 atoms, 14×14×14 k-mesh) to 61 s (5 atoms, 2,548 k-points) on 4 vCPUs (AMD EPYC), summing to 2.7 min.", "Together these used 4.5 vCPU-hours.", "These runs were for 6 cuts of its faces together."]}}